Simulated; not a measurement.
{"formula": "Cu2(PO4)(OH)", "space_group": "P2_1/c", "property": "phonon spectrum", "method": {"name": "harmonic phonons by finite displacements in r²SCAN", "program": "The DFT code for the forces and phonopy 4.13 for the interpolation, with our own scripts for the force constants and sums", "known_error": "In our tests of r²SCAN on magnetic insulators, mostly with a U, the highest optical frequency at Γ, without any longitudinal shift, was typically 1% from the measured one and at worst 35% (17 crystals), and the entropy, which lacks the spins' part, up to 22% too low (4)."}, "notes": ["The force constants are from frozen waves at 8 distinct wavevectors, on a superlattice that is at least 11 Å across.", "The LO–TO splitting is from Born charges and ε∞ found by perturbation theory with PBEsol+U, on the crystal as relaxed in PBEsol+U, with a U of 7 eV on Cu, so the longitudinal modes and the highest frequency are less sure than the rest.", "The optical frequencies at Γ are without the shift of the longitudinal modes.", "The sums over the modes are given whether or not the crystal survives to each temperature, and leave out anharmonicity, thermal expansion and the spins' part.", "An instability between the calculated wavevectors could be missed, as could a weak one to a uniform strain.", "The Debye temperature is that of a Debye spectrum with the same mean frequency, and can lie far from the usual one, which rests on the sound waves.", "The dispersion's lines are in the reciprocal axes of the conventional cell, and run from Γ up to the wave that doubles the primitive cell. A point with * is interpolated, which is least sure for the lowest branches, and can make a real mode imaginary. At ζ = 0 the longitudinal modes have their shift for that direction. Only the lowest and the highest modes are listed, and … stands for the rest.", "Wavevectors q are in the reciprocal axes of the conventional cell.", "The remaining notes are on the crystal's structure and ground state.", "r²SCAN can choose the wrong magnetic order, or give one to a crystal that really has none."], "caution": "The crystal's structure or ground state is in some doubt; see the notes after the results.", "structure": {"cell": {"a": 5.872, "b": 8.4, "c": 9.971, "beta": 126.35}, "sites": [["Cu", "4e", 0.1567, 0.1247, 0.1382], ["Cu", "4e", 0.2511, 0.0014, 0.5011], ["H", "4e", 0.4357, 0.2097, 0.4225], ["P", "4e", 0.2244, 0.7491, 0.2321], ["O", "4e", 0.0575, 0.6148, 0.6022], ["O", "4e", 0.1309, 0.5896, 0.1315], ["O", "4e", 0.1537, 0.7521, 0.8563], ["O", "4e", 0.3753, 0.103, 0.3761], ["O", "4e", 0.4573, 0.2261, 0.6775]], "relaxed_in": "r²SCAN", "starting_structure": "a measured one from the Crystallography Open Database"}, "values": {"has_imaginary_modes": false, "highest_frequency_cm-1": 3623, "optical_frequencies_at_gamma_cm-1": [62, 64, 65, 77, 85, 89, 92, 101, 105, 113, 127, 132, 136, 142, 145, 148, 151, 152, 164, 164, 169, 175, 190, 192, 194, 195, 200, 217, 219, 225, 227, 236, 238, 240, 265, 272, 287, 293, 299, 299, 300, 317, 319, 324, 361, 368, 374, 376, 384, 388, 404, 429, 437, 440, 445, 452, 462, 469, 473, 491, 493, 519, 522, 527, 530, 532, 544, 573, 580, 581, 589, 594, 597, 612, 614, 625, 626, 801, 804, 806, 811, 905, 912, 914, 924, 932, 935, 953, 955, 965, 971, 972, 999, 999, 1008, 1035, 1052, 1055, 1057, 1068, 1092, 3616, 3616, 3619, 3622], "highest_longitudinal_frequency_at_gamma_cm-1": 3623, "frequencies_at_zone_boundary_cm-1": {"q = (0, 1/2, 0)": [36, 36, 64, 64, 71, 71, 85, 85, 92, 92, 99, 99, 105, 105, 133, 133, 145, 145, 151, 151, 165, 165, 173, 173, 174, 174, 194, 194, 201, 201, 218, 218, 229, 229, 242, 242, 260, 260, 281, 281, 287, 287, 304, 304, 318, 318, 344, 344, 373, 373, 384, 384, 396, 396, 433, 433, 443, 443, 460, 460, 468, 468, 500, 500, 513, 513, 530, 530, 540, 540, 579, 579, 582, 582, 597, 597, 618, 618, 627, 627, 802, 802, 809, 809, 909, 909, 931, 931, 948, 948, 951, 951, 968, 968, 994, 994, 1004, 1004, 1048, 1048, 1057, 1057, 1079, 1079, 3617, 3617, 3621, 3621], "q = (0, 0, 1/2)": [42, 42, 55, 55, 66, 66, 89, 89, 98, 98, 102, 102, 117, 117, 127, 127, 132, 132, 150, 150, 164, 164, 171, 171, 176, 176, 196, 196, 214, 214, 217, 217, 223, 223, 240, 240, 253, 253, 277, 277, 289, 289, 299, 299, 318, 318, 340, 340, 370, 370, 391, 391, 406, 406, 433, 433, 441, 441, 458, 458, 469, 469, 483, 483, 519, 519, 531, 531, 546, 546, 576, 576, 584, 584, 596, 596, 615, 615, 633, 633, 806, 806, 808, 808, 909, 909, 915, 915, 938, 938, 958, 958, 969, 969, 986, 986, 1021, 1021, 1044, 1044, 1060, 1060, 1087, 1087, 3617, 3617, 3621, 3621], "q = (0, 1/2, 1/2)": [46, 46, 63, 63, 73, 73, 82, 82, 93, 93, 101, 101, 117, 117, 127, 127, 139, 139, 145, 145, 170, 170, 171, 171, 178, 178, 193, 193, 207, 207, 226, 226, 232, 232, 233, 233, 260, 260, 272, 272, 278, 278, 301, 301, 322, 322, 339, 339, 370, 370, 396, 396, 400, 400, 432, 432, 444, 444, 458, 458, 466, 466, 490, 490, 512, 512, 528, 528, 548, 548, 576, 576, 584, 584, 596, 596, 616, 616, 636, 636, 804, 804, 809, 809, 910, 910, 912, 912, 957, 957, 959, 959, 966, 966, 967, 967, 1035, 1035, 1040, 1040, 1070, 1070, 1071, 1071, 3619, 3619, 3619, 3619], "q = (1/2, 0, 1/2)": [46, 46, 71, 71, 84, 84, 95, 95, 102, 102, 106, 106, 138, 138, 152, 152, 154, 154, 161, 161, 163, 163, 166, 166, 180, 180, 188, 188, 215, 215, 221, 221, 228, 228, 246, 246, 252, 252, 266, 266, 283, 283, 300, 300, 317, 317, 349, 349, 373, 373, 394, 394, 409, 409, 432, 432, 438, 438, 453, 453, 484, 484, 496, 496, 511, 511, 526, 526, 538, 538, 575, 575, 584, 584, 606, 606, 614, 614, 627, 627, 807, 807, 810, 810, 910, 910, 916, 916, 934, 934, 960, 960, 964, 964, 979, 979, 1005, 1005, 1015, 1015, 1089, 1089, 1118, 1118, 3616, 3616, 3619, 3619], "q = (1/2, 0, 0)": [47, 53, 59, 74, 75, 80, 91, 101, 103, 104, 115, 119, 123, 129, 143, 150, 151, 154, 159, 162, 167, 174, 177, 178, 189, 190, 192, 198, 200, 202, 210, 216, 234, 242, 244, 245, 255, 258, 262, 276, 276, 279, 286, 287, 311, 321, 338, 353, 384, 389, 400, 404, 406, 408, 427, 432, 437, 443, 448, 450, 476, 485, 486, 492, 510, 515, 526, 530, 539, 540, 572, 574, 582, 584, 603, 605, 620, 620, 624, 628, 801, 805, 813, 813, 906, 910, 911, 920, 932, 936, 950, 961, 962, 966, 978, 979, 1004, 1009, 1014, 1028, 1087, 1093, 1106, 1124, 3616, 3617, 3619, 3619], "q = (1/2, 1/2, 0)": [50, 50, 78, 78, 84, 84, 88, 88, 104, 104, 109, 109, 129, 129, 140, 140, 150, 150, 162, 162, 169, 169, 176, 176, 187, 187, 195, 195, 216, 216, 225, 225, 235, 235, 239, 239, 257, 257, 261, 261, 274, 274, 293, 293, 313, 313, 349, 349, 383, 383, 400, 400, 411, 411, 433, 433, 437, 437, 452, 452, 473, 473, 498, 498, 511, 511, 525, 525, 542, 542, 573, 573, 583, 583, 605, 605, 611, 611, 633, 633, 803, 803, 813, 813, 909, 909, 917, 917, 947, 947, 952, 952, 959, 959, 965, 965, 1011, 1011, 1023, 1023, 1093, 1093, 1111, 1111, 3617, 3617, 3618, 3618], "q = (1/2, 1/2, 1/2)": [60, 60, 72, 72, 77, 77, 100, 100, 102, 102, 110, 110, 135, 135, 145, 145, 151, 151, 155, 155, 165, 165, 171, 171, 186, 186, 187, 187, 214, 214, 222, 222, 236, 236, 241, 241, 260, 260, 261, 261, 276, 276, 298, 298, 320, 320, 347, 347, 373, 373, 396, 396, 408, 408, 431, 431, 440, 440, 453, 453, 482, 482, 500, 500, 511, 511, 531, 531, 534, 534, 576, 576, 583, 583, 600, 600, 622, 622, 624, 624, 806, 806, 810, 810, 912, 912, 920, 920, 951, 951, 951, 951, 960, 960, 964, 964, 1010, 1010, 1015, 1015, 1097, 1097, 1110, 1110, 3617, 3617, 3618, 3618]}, "dispersion_cm-1": {"(ζ, 0, 0)": {"ζ = 0": [0, 0, 0, 62, 64, 66, 77, 85, 90, 92, 101, 105, 113, 127, 132, 136, 142, "…", 1102, 3616, 3619, 3619, 3622], "ζ = 1/4*": [38, 44, 68, 70, 76, 77, 87, 88, 99, 108, 108, 113, 121, 124, 133, "…", 1109, 3616, 3618, 3619, 3620], "ζ = 1/2": [47, 53, 59, 74, 75, 80, 91, 101, 103, 104, 115, 119, 123, 129, 143, "…", 1124, 3616, 3617, 3619, 3619]}, "(0, ζ, 0)": {"ζ = 0": [0, 0, 0, 64, 65, 65, 77, 85, 89, 92, 104, 113, 113, 127, 135, 135, 142, "…", 1092, 3616, 3619, 3622, 3623], "ζ = 1/4*": [19, 35, 41, 55, 68, 73, 80, 84, 88, 94, 101, 104, 110, 123, 132, "…", 1088, 3617, 3619, 3621, 3622], "ζ = 1/2": [36, 36, 64, 64, 71, 71, 85, 85, 92, 92, 99, 99, 105, 105, 133, 133, 145, 145, 151, 151, 165, 165, 173, 173, 174, 174, 194, 194, 201, 201, "…", 1048, 1048, 1057, 1057, 1079, 1079, 3617, 3617, 3621, 3621]}, "(0, 0, ζ)": {"ζ = 0": [0, 0, 0, 62, 64, 65, 77, 85, 89, 92, 101, 105, 113, 127, 132, 140, 142, "…", 1092, 1092, 3616, 3619, 3621, 3622], "ζ = 1/4*": [29, 35, 49, 53, 62, 67, 82, 84, 94, 97, 98, 110, 116, 117, 124, "…", 1090, 3616, 3619, 3620, 3622], "ζ = 1/2": [42, 42, 55, 55, 66, 66, 89, 89, 98, 98, 102, 102, 117, 117, 127, 127, 132, 132, 150, 150, 164, 164, 171, 171, 176, 176, 196, 196, 214, 214, "…", 1044, 1044, 1060, 1060, 1087, 1087, 3617, 3617, 3621, 3621]}}, "density_of_states": {"bin_width_cm-1": 200, "percent_of_modes": [26, 23, 21, 5, 15, 7, 0, 0, 0, 0, 0, 0, 0, 0, 0, 0, 0, 0, 4]}, "mean_frequency_cm-1": 578, "mean_frequency_by_element_cm-1": {"Cu": 191, "H": 1706, "P": 626, "O": 498}, "debye_temperature_of_the_mean_frequency_K": 1109, "widest_gap_cm-1": 2489, "branch_groups": [{"branches": 48, "range_cm-1": [0, 361], "kinetic_energy_percent": {"O": 47, "Cu": 44}}, {"branches": 6, "range_cm-1": [368, 411], "kinetic_energy_percent": {"O": 75, "Cu": 19}}, {"branches": 10, "range_cm-1": [427, 502], "kinetic_energy_percent": {"O": 83}}, {"branches": 6, "range_cm-1": [509, 548], "kinetic_energy_percent": {"O": 73, "P": 19}}, {"branches": 10, "range_cm-1": [572, 636], "kinetic_energy_percent": {"O": 80, "P": 14}}, {"branches": 4, "range_cm-1": [800, 817], "kinetic_energy_percent": {"H": 87, "O": 11}}, {"branches": 20, "range_cm-1": [905, 1126], "kinetic_energy_percent": {"O": 57, "P": 24, "H": 19}}, {"branches": 4, "range_cm-1": [3615, 3623], "kinetic_energy_percent": {"H": 94}}], "zero_point_energy_meV_per_atom": 107.5, "vibrational_free_energy_meV_per_atom": {"50 K": 107, "100 K": 106, "200 K": 97, "298 K": 83, "600 K": 8, "1000 K": -143}, "vibrational_entropy_J_per_K_mol_atoms": {"50 K": 1.4, "100 K": 4.7, "200 K": 11.3, "298 K": 17.0, "600 K": 30.2, "1000 K": 41.5}, "isochoric_heat_capacity_J_per_K_mol_atoms": {"50 K": 2.8, "100 K": 6.8, "200 K": 12.5, "298 K": 16.1, "600 K": 21.1, "1000 K": 23.0}, "isochoric_specific_heat_at_298_K_J_per_g_K": 0.606, "mean_on_site_force_constant_N_per_m": {"Cu": 197, "H": 274, "P": 946, "O": 347}, "rms_displacement_along_one_axis_at_298_K_Å": {"Cu": 0.103, "H": 0.164, "P": 0.077, "O": 0.106}, "rms_displacement_along_one_axis_at_0_K_Å": {"Cu": 0.046, "H": 0.132, "P": 0.04, "O": 0.06}, "rms_displacement_by_axis_at_298_K_Å": {"Cu": {"a": 0.099, "b": 0.116, "c": 0.095}, "H": {"a": 0.192, "b": 0.128, "c": 0.165}, "P": {"a": 0.078, "b": 0.082, "c": 0.073}, "O": {"a": 0.109, "b": 0.108, "c": 0.104}}}, "measured": ["Measured on Cu2PHO5 (Pnnm): highest zone-centre phonon 3470 cm⁻¹ (powder, FTIR transmission).", "Measured on Cu2PHO5 (Pnnm): highest zone-centre phonon 3471 cm⁻¹ (powder, FTIR absorption).", "Measured on Cu2PHO5 (Pnnm): standard entropy 167.6 J/(mol K) (powder, 298.15 K, relaxation calorimetry 2-300 K)."], "ground_state": {"method": "r²SCAN", "program": "dft", "energy_above_hull_meV_per_atom": 3, "magnetic_order": "antiferromagnetic"}, "notes_on_the_results": {"notes": ["The zone's boundary is listed only where a wave doubles the cell. The softest mode there has 58% of its kinetic energy on Cu, 31% on O and 11% on P, and moves the atoms mostly along a.", "The forces are those of its calculated antiferromagnetic order at 0 K.", "The remaining notes are on the crystal's structure and ground state.", "Without a U, the gap in r²SCAN of a compound with moments on an open d shell can be several times too narrow."]}, "run_times": {"this_property": ["r²SCAN single point, 247 runs (spin-polarised): from 54 s (72 atoms, 32 k-points) to 13 min (144 atoms, 16 k-points) on 16 vCPUs, summing to 21 h.", "PBEsol+U single point, 3 runs (72 atoms, spin-polarised): from 27 s (18 k-points) to 69 s (60 k-points) on 16 vCPUs (Intel Xeon), summing to 2.2 min.", "PBEsol+U search for the lowest filling of the orbitals (72 atoms, 6 k-points, spin-polarised, light settings): 82 s on 16 vCPUs (Intel Xeon).", "PBEsol+U relaxation (72 atoms, 18 k-points, spin-polarised, 7 steps): 2.2 min on 16 vCPUs (Intel Xeon).", "PBEsol+U single point with band energies, 2 runs (72 atoms, 60 k-points, spin-polarised): 2.6 min (bands at 59 k-points) and 2.8 min (bands at 15 k-points) on 16 vCPUs (Intel Xeon).", "PBEsol+U DFPT permittivity and Born charges with their ground state (72 atoms, 24 k-points, further k-points of its own for the field's response, spin-polarised): 8.6 min on 16 vCPUs (Intel Xeon).", "phonopy, phonon spectrum and thermal properties from given force constants (36 atoms): 15 s on 4 vCPUs (AMD EPYC).", "phonopy, phonon density of states from given force constants (36 atoms): 6 s on 4 vCPUs (AMD EPYC).", "phonopy, phonon dispersion from given force constants (36 atoms): 3 s on 4 vCPUs (AMD EPYC).", "Together these used 339 vCPU-hours."]}}